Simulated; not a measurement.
{"formula": "V2W3Cr2", "space_group": "R-3m", "property": "Bader charges", "method": {"name": "r²SCAN, with Bader's analysis of the density", "program": "our DFT code", "known_error": "In our tests on over 100 crystals, our DFT code's and VASP's mean charges of an element differed by 0.01 e in the median, and by about 0.3 e at most, in perchlorates, where our DFT code's match a calculation with all the electrons."}, "notes": ["A Bader charge is not an oxidation state: in a salt it's usually smaller, and in an alloy it also counts how the atoms share the space.", "Our own script averages the atoms' charges, and gives any maximum of the density on a bond between two like atoms of a non-metal or metalloid to those atoms.", "Electrons between the atoms, as in an electride, count as an atom's unless the density has a maximum there.", "The values leave out spin–orbit coupling.", "The remaining notes are on the crystal's structure and ground state.", "r²SCAN puts the magnetic metals Cr, Fe and Co too low in energy beside many of their compounds, so one that has been made can seem unstable, most of all where that element is among its competing phases."], "caution": "The crystal's structure or ground state is in some doubt; see the notes after the results.", "structure": {"cell": {"a": 4.274, "c": 18.554}, "sites": [["V", "6c", 0, 0, 0.4251], ["W", "3a", 0, 0, 0], ["W", "6c", 0, 0, 0.1435], ["Cr", "6c", 0, 0, 0.2868]], "relaxed_in": "r²SCAN", "starting_structure": "a calculated one from the Alexandria database"}, "values": {"mean_charges_e": {"V": 0.8, "W": -0.59, "Cr": 0.09}, "mean_basin_volumes_Å3": {"V": 10.3, "W": 17.8, "Cr": 11.9}}, "ground_state": {"method": "r²SCAN", "program": "our DFT code", "energy_above_hull_meV_per_atom": 94, "magnetic_order": "ferrimagnetic", "kind_of_order_is_decided_in_this_method": false}, "notes_on_the_results": {"notes": ["The remaining notes are on the crystal's structure and ground state.", "DFT often gives a metal weak moments that the real one lacks, so this one's may not be real."]}, "run_times": {"this_property": ["Our DFT code, r²SCAN single point with Bader charges (7 atoms, 1,350 k-points, spin-polarised): 40 s on 16 vCPUs (AMD EPYC)."]}}